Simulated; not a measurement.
{"material": "amorphous La₀.₇Ca₀.₃O₁.₃₅ on GaN", "family": "amorphous insulators on GaN and silicon carbide", "design": {"channel": "GaN", "host": "La", "guest": "Ca", "share": 0.3, "nitrogen": 0}, "what": "one periodic stack of partly crystallised La₀.₇Ca₀.₃O₁.₃₅ and GaN(0001), with two interfaces", "formula": "Ca13Ga120La30H18N120O67", "method": "Quenched from the melt with the learned potential PET-MAD, and partly relaxed in r²SCAN with the channel's inner planes held. The barriers use this stack's line-up, HSE06 edges for the channel, and dielectric-dependent PBE0 edges for the vibrating glass. The channel is two mirrored halves, whose backs are capped with hydrogen and face each other across a gap.", "check_against_measurements": {"summary": "Barriers for holes were compared with 18 photoemission values from three groups, mostly of simple oxides on GaN. A change of insulator within one group's values was 0.63 eV off, against 1.03 eV for predicting no change, but among the metal oxides alone it was hardly better than predicting no change. Barriers for electrons failed the same check (1.6 eV off, no better than no change), and oxynitrides, the interface's own dipole and the other properties are unchecked.", "properties": {"barrier for holes": {"bar": "missed, with an error in a change of 0.63 eV, where 0.5 was allowed and predicting no change gives 1.03", "least_change_taken_as_resolved": "0.65 eV"}}, "failed": {"barrier for electrons": "an error in a change of 1.63 eV, against a bar of 0.50 and 1.60 for predicting no change"}}, "known_limit": "Against 12 measured cases on GaN and SiC, ten of this method's conduction edges were within about 0.8 eV, as often high as low. MgO's was about 3 eV too low, and that of an oxide of Al and Ti 1.5 eV too high. So a change in the barrier for electrons between insulators was no better than predicting none.", "caveats": ["By our own rule, a cell is partly crystallised if its cations' strongest Bragg peak is over half a perfect crystal's. Glassy ones have 0.15 to 0.4 of it, and some lie between.", "The hybrid's gaps of these glasses can miss those of real films by about 2 eV either way. Silica's is 9.9 eV against a measured 8.9 (Afanas'ev and Stesmans, 2000), and MgO's barriers on GaN are 2.3 eV for holes and 0.1 for electrons, against a measured 1.2 and 2.8 (Supardan and colleagues, 2019)."], "against_photoemission": "This very pair wasn't compared. In the check's La₂O₃ on GaN, the barrier for holes is 0.97 eV below one group's measured value. This design may miss by another amount.", "quench_ps": 13.8, "partly_crystallised": true, "strongest_bragg_peak_of_the_cations": 0.546, "barriers_ev": {"electrons": 1.027, "holes": 0.757}, "r2scan_gap_at_one_k_point_ev": 1.999, "largest_force_left_ev_angstrom": 0.493, "structure_from_learned_potential": {"lattice_angstrom": [[9.567, 5.524, 0.0], [-9.567, 5.524, 0.0], [0.0, 0.0, 49.516]], "sites_fractional": [["Ga", 0.0107, 0.5019, 0.566], ["Ga", 0.1678, 0.835, 0.5662], ["Ga", 0.9961, 0.9946, 0.5688], ["Ga", 0.1567, 0.3205, 0.5685], ["Ga", 0.3332, 0.6702, 0.5691], ["Ga", 0.3392, 0.1709, 0.5678], ["Ga", 0.5016, 0.5115, 0.5678], ["Ga", 0.6712, 0.8423, 0.5689], ["Ga", 0.4954, 0.9986, 0.5579], ["Ga", 0.6682, 0.3382, 0.5589], ["Ga", 0.8271, 0.6492, 0.5663], ["Ga", 0.8284, 0.1733, 0.5664], ["N", 0.1724, 0.6719, 0.553], ["N", 0.3326, 0.0044, 0.5521], ["N", 0.1668, 0.1594, 0.5547], ["N", 0.3264, 0.4974, 0.5556], ["N", 0.5021, 0.8338, 0.5539], ["N", 0.5021, 0.3421, 0.5537], ["N", 0.6706, 0.6743, 0.5543], ["N", 0.8356, 0.0073, 0.5547], ["N", 0.6611, 0.167, 0.5514], ["N", 0.8408, 0.4952, 0.5513], ["N", 0.9938, 0.8256, 0.5549], ["N", 0.9993, 0.3309, 0.5532], ["Ga", 0.1681, 0.6675, 0.5142], ["Ga", 0.3308, 0.0006, 0.5128], ["Ga", 0.1658, 0.1656, 0.515], ["Ga", 0.3313, 0.4991, 0.5155], ["Ga", 0.5002, 0.83, 0.5136], ["Ga", 0.4978, 0.3344, 0.5136], ["Ga", 0.6672, 0.6679, 0.5148], ["Ga", 0.8341, 0.0006, 0.515], ["Ga", 0.6682, 0.167, 0.5118], ["Ga", 0.8366, 0.5018, 0.5124], ["Ga", 0.999, 0.8328, 0.5149], ["Ga", 0.0008, 0.3333, 0.5142], ["N", 0.0, 0.5, 0.5013], ["N", 0.1667, 0.8333, 0.5013], ["N", 0.0, 0.0, 0.5013], ["N", 0.1667, 0.3333, 0.5013], ["N", 0.3333, 0.6667, 0.5013], ["N", 0.3333, 0.1667, 0.5013], ["N", 0.5, 0.5, 0.5013], ["N", 0.6667, 0.8333, 0.5013], ["N", 0.5, 0.0, 0.5013], ["N", 0.6667, 0.3333, 0.5013], ["N", 0.8333, 0.6667, 0.5013], ["N", 0.8333, 0.1667, 0.5013], ["Ga", 0.0, 0.5, 0.4617], ["Ga", 0.1667, 0.8333, 0.4617], ["Ga", 0.0, 0.0, 0.4617], ["Ga", 0.1667, 0.3333, 0.4617], ["Ga", 0.3333, 0.6667, 0.4617], ["Ga", 0.3333, 0.1667, 0.4617], ["Ga", 0.5, 0.5, 0.4617], ["Ga", 0.6667, 0.8333, 0.4617], ["Ga", 0.5, 0.0, 0.4617], ["Ga", 0.6667, 0.3333, 0.4617], ["Ga", 0.8333, 0.6667, 0.4617], ["Ga", 0.8333, 0.1667, 0.4617], ["N", 0.1667, 0.6667, 0.4488], ["N", 0.3333, 1.0, 0.4488], ["N", 0.1667, 0.1667, 0.4488], ["N", 0.3333, 0.5, 0.4488], ["N", 0.5, 0.8333, 0.4488], ["N", 0.5, 0.3333, 0.4488], ["N", 0.6667, 0.6667, 0.4488], ["N", 0.8333, 1.0, 0.4488], ["N", 0.6667, 0.1667, 0.4488], ["N", 0.8333, 0.5, 0.4488], ["N", 0.0, 0.8333, 0.4488], ["N", 1.0, 0.3333, 0.4488], ["Ga", 0.1667, 0.6667, 0.4093], ["Ga", 0.3333, 1.0, 0.4093], ["Ga", 0.1667, 0.1667, 0.4093], ["Ga", 0.3333, 0.5, 0.4093], ["Ga", 0.5, 0.8333, 0.4093], ["Ga", 0.5, 0.3333, 0.4093], ["Ga", 0.6667, 0.6667, 0.4093], ["Ga", 0.8333, 1.0, 0.4093], ["Ga", 0.6667, 0.1667, 0.4093], ["Ga", 0.8333, 0.5, 0.4093], ["Ga", 0.0, 0.8333, 0.4093], ["Ga", 1.0, 0.3333, 0.4093], ["N", 0.0, 0.5, 0.3964], ["N", 0.1667, 0.8333, 0.3964], ["N", 0.0, 0.0, 0.3964], ["N", 0.1667, 0.3333, 0.3964], ["N", 0.3333, 0.6667, 0.3964], ["N", 0.3333, 0.1667, 0.3964], ["N", 0.5, 0.5, 0.3964], ["N", 0.6667, 0.8333, 0.3964], ["N", 0.5, 0.0, 0.3964], ["N", 0.6667, 0.3333, 0.3964], ["N", 0.8333, 0.6667, 0.3964], ["N", 0.8333, 0.1667, 0.3964], ["Ga", 0.0, 0.5, 0.3568], ["Ga", 0.1667, 0.8333, 0.3568], ["Ga", 0.0, 0.0, 0.3568], ["Ga", 0.1667, 0.3333, 0.3568], ["Ga", 0.3333, 0.6667, 0.3568], ["Ga", 0.3333, 0.1667, 0.3568], ["Ga", 0.5, 0.5, 0.3568], ["Ga", 0.6667, 0.8333, 0.3568], ["Ga", 0.5, 0.0, 0.3568], ["Ga", 0.6667, 0.3333, 0.3568], ["Ga", 0.8333, 0.6667, 0.3568], ["Ga", 0.8333, 0.1667, 0.3568], ["N", 0.1667, 0.6667, 0.3439], ["N", 0.3333, 1.0, 0.3439], ["N", 0.1667, 0.1667, 0.3439], ["N", 0.3333, 0.5, 0.3439], ["N", 0.5, 0.8333, 0.3439], ["N", 0.5, 0.3333, 0.3439], ["N", 0.6667, 0.6667, 0.3439], ["N", 0.8333, 1.0, 0.3439], ["N", 0.6667, 0.1667, 0.3439], ["N", 0.8333, 0.5, 0.3439], ["N", 0.0, 0.8333, 0.3439], ["N", 1.0, 0.3333, 0.3439], ["H", 0.3333, 1.0, 0.3233], ["H", 0.1667, 0.1667, 0.3233], ["H", 0.3333, 0.5, 0.3233], ["H", 0.5, 0.8333, 0.3233], ["H", 0.6667, 0.6667, 0.3233], ["H", 0.6667, 0.1667, 0.3233], ["H", 0.8333, 0.5, 0.3233], ["H", 0.0, 0.8333, 0.3233], ["H", 1.0, 0.3333, 0.3233], ["Ga", 0.9938, 0.498, 0.0005], ["Ga", 0.1815, 0.8275, 0.0008], ["Ga", 0.0092, 0.9983, 0.9988], ["Ga", 0.1681, 0.3353, 0.9966], ["Ga", 0.3229, 0.6772, 0.0008], ["Ga", 0.3429, 0.1767, 0.997], ["Ga", 0.5027, 0.5136, 0.9981], ["Ga", 0.6627, 0.8433, 0.0001], ["Ga", 0.5007, 0.9984, 0.0076], ["Ga", 0.672, 0.3329, 0.9994], ["Ga", 0.8347, 0.6686, 0.9965], ["Ga", 0.8355, 0.1628, 0.0077], ["N", 0.1553, 0.6567, 0.0161], ["N", 0.3365, 0.0063, 0.0127], ["N", 0.1725, 0.1707, 0.0114], ["N", 0.3306, 0.5078, 0.0107], ["N", 0.4948, 0.8303, 0.0153], ["N", 0.5066, 0.3428, 0.0114], ["N", 0.6721, 0.6783, 0.0116], ["N", 0.8402, 0.9984, 0.0135], ["N", 0.6686, 0.1652, 0.0143], ["N", 0.8299, 0.502, 0.0129], ["N", 0.0093, 0.8305, 0.011], ["N", 0.0007, 0.3323, 0.0125], ["Ga", 0.1654, 0.6655, 0.0541], ["Ga", 0.3312, 0.0013, 0.0531], ["Ga", 0.1676, 0.1676, 0.0513], ["Ga", 0.3331, 0.5007, 0.0514], ["Ga", 0.4994, 0.8307, 0.0543], ["Ga", 0.5006, 0.335, 0.0514], ["Ga", 0.6679, 0.6674, 0.0515], ["Ga", 0.8345, 0.9975, 0.0534], ["Ga", 0.6671, 0.1686, 0.0545], ["Ga", 0.8332, 0.5014, 0.0521], ["Ga", 0.0003, 0.8316, 0.0514], ["Ga", 0.0033, 0.336, 0.0529], ["N", 0.0, 0.5, 0.0654], ["N", 0.1667, 0.8333, 0.0654], ["N", 0.0, 0.0, 0.0654], ["N", 0.1667, 0.3333, 0.0654], ["N", 0.3333, 0.6667, 0.0654], ["N", 0.3333, 0.1667, 0.0654], ["N", 0.5, 0.5, 0.0654], ["N", 0.6667, 0.8333, 0.0654], ["N", 0.5, 0.0, 0.0654], ["N", 0.6667, 0.3333, 0.0654], ["N", 0.8333, 0.6667, 0.0654], ["N", 0.8333, 0.1667, 0.0654], ["Ga", 0.0, 0.5, 0.1049], ["Ga", 0.1667, 0.8333, 0.1049], ["Ga", 0.0, 0.0, 0.1049], ["Ga", 0.1667, 0.3333, 0.1049], ["Ga", 0.3333, 0.6667, 0.1049], ["Ga", 0.3333, 0.1667, 0.1049], ["Ga", 0.5, 0.5, 0.1049], ["Ga", 0.6667, 0.8333, 0.1049], ["Ga", 0.5, 0.0, 0.1049], ["Ga", 0.6667, 0.3333, 0.1049], ["Ga", 0.8333, 0.6667, 0.1049], ["Ga", 0.8333, 0.1667, 0.1049], ["N", 0.1667, 0.6667, 0.1178], ["N", 0.3333, 1.0, 0.1178], ["N", 0.1667, 0.1667, 0.1178], ["N", 0.3333, 0.5, 0.1178], ["N", 0.5, 0.8333, 0.1178], ["N", 0.5, 0.3333, 0.1178], ["N", 0.6667, 0.6667, 0.1178], ["N", 0.8333, 1.0, 0.1178], ["N", 0.6667, 0.1667, 0.1178], ["N", 0.8333, 0.5, 0.1178], ["N", 0.0, 0.8333, 0.1178], ["N", 1.0, 0.3333, 0.1178], ["Ga", 0.1667, 0.6667, 0.1574], ["Ga", 0.3333, 1.0, 0.1574], ["Ga", 0.1667, 0.1667, 0.1574], ["Ga", 0.3333, 0.5, 0.1574], ["Ga", 0.5, 0.8333, 0.1574], ["Ga", 0.5, 0.3333, 0.1574], ["Ga", 0.6667, 0.6667, 0.1574], ["Ga", 0.8333, 1.0, 0.1574], ["Ga", 0.6667, 0.1667, 0.1574], ["Ga", 0.8333, 0.5, 0.1574], ["Ga", 0.0, 0.8333, 0.1574], ["Ga", 1.0, 0.3333, 0.1574], ["N", 0.0, 0.5, 0.1703], ["N", 0.1667, 0.8333, 0.1703], ["N", 0.0, 0.0, 0.1703], ["N", 0.1667, 0.3333, 0.1703], ["N", 0.3333, 0.6667, 0.1703], ["N", 0.3333, 0.1667, 0.1703], ["N", 0.5, 0.5, 0.1703], ["N", 0.6667, 0.8333, 0.1703], ["N", 0.5, 0.0, 0.1703], ["N", 0.6667, 0.3333, 0.1703], ["N", 0.8333, 0.6667, 0.1703], ["N", 0.8333, 0.1667, 0.1703], ["Ga", 0.0, 0.5, 0.2098], ["Ga", 0.1667, 0.8333, 0.2098], ["Ga", 0.0, 0.0, 0.2098], ["Ga", 0.1667, 0.3333, 0.2098], ["Ga", 0.3333, 0.6667, 0.2098], ["Ga", 0.3333, 0.1667, 0.2098], ["Ga", 0.5, 0.5, 0.2098], ["Ga", 0.6667, 0.8333, 0.2098], ["Ga", 0.5, 0.0, 0.2098], ["Ga", 0.6667, 0.3333, 0.2098], ["Ga", 0.8333, 0.6667, 0.2098], ["Ga", 0.8333, 0.1667, 0.2098], ["N", 0.1667, 0.6667, 0.2227], ["N", 0.3333, 1.0, 0.2227], ["N", 0.1667, 0.1667, 0.2227], ["N", 0.3333, 0.5, 0.2227], ["N", 0.5, 0.8333, 0.2227], ["N", 0.5, 0.3333, 0.2227], ["N", 0.6667, 0.6667, 0.2227], ["N", 0.8333, 1.0, 0.2227], ["N", 0.6667, 0.1667, 0.2227], ["N", 0.8333, 0.5, 0.2227], ["N", 0.0, 0.8333, 0.2227], ["N", 1.0, 0.3333, 0.2227], ["H", 0.3333, 1.0, 0.2433], ["H", 0.1667, 0.1667, 0.2433], ["H", 0.3333, 0.5, 0.2433], ["H", 0.5, 0.8333, 0.2433], ["H", 0.6667, 0.6667, 0.2433], ["H", 0.6667, 0.1667, 0.2433], ["H", 0.8333, 0.5, 0.2433], ["H", 0.0, 0.8333, 0.2433], ["H", 1.0, 0.3333, 0.2433], ["La", 0.9261, 0.3228, 0.8167], ["La", 0.2395, 0.9413, 0.8741], ["O", 0.3314, 0.5531, 0.7682], ["O", 0.523, 0.7061, 0.7102], ["O", 0.3688, 0.1872, 0.9604], ["O", 0.9822, 0.6737, 0.7736], ["O", 0.9083, 0.2709, 0.8682], ["O", 0.7758, 0.5585, 0.6001], ["La", 0.9325, 0.1442, 0.7499], ["O", 0.3467, 0.8617, 0.6584], ["O", 0.4914, 0.7482, 0.8221], ["Ca", 0.7331, 0.8345, 0.8161], ["O", 0.8379, 0.4722, 0.8332], ["La", 0.2957, 0.4749, 0.6282], ["O", 0.8279, 0.6656, 0.959], ["O", 0.6374, 0.1478, 0.8098], ["La", 0.9297, 0.0463, 0.873], ["O", 0.6544, 0.6791, 0.7762], ["O", 0.3817, 0.3262, 0.8051], ["La", 0.6045, 0.3525, 0.8178], ["O", 0.6991, 0.998, 0.7428], ["La", 0.5982, 0.4162, 0.9397], ["La", 0.325, 0.5149, 0.8162], ["La", 0.0911, 0.5099, 0.8714], ["O", 0.4261, 0.4268, 0.6562], ["O", 0.3523, 0.6981, 0.6059], ["O", 0.6931, 0.3033, 0.9636], ["Ca", 0.8366, 0.4066, 0.6237], ["O", 0.4761, 0.7539, 0.9179], ["O", 0.9987, 0.7727, 0.6451], ["Ca", 0.0242, 0.7093, 0.8211], ["O", 0.9944, 0.4983, 0.964], ["O", 0.6844, 0.3932, 0.658], ["O", 0.5099, 0.5414, 0.9616], ["O", 0.438, 0.9134, 0.8673], ["O", 0.3778, 0.1839, 0.6039], ["O", 0.0602, 0.7058, 0.8712], ["O", 0.769, 0.7966, 0.8938], ["La", 0.0389, 0.672, 0.9342], ["La", 0.7836, 0.7423, 0.6251], ["Ca", 0.5926, 0.1048, 0.7636], ["O", 0.5082, 0.535, 0.6041], ["O", 0.2401, 0.8927, 0.9193], ["La", 0.1866, 0.0238, 0.6306], ["O", 0.1292, 0.6227, 0.7195], ["Ca", 0.7185, 0.9066, 0.6985], ["O", 0.1239, 0.2773, 0.6049], ["O", 0.2259, 0.9346, 0.8219], ["O", 0.1056, 0.2649, 0.8244], ["O", 0.2069, 0.8708, 0.6017], ["Ca", 0.5311, 0.7676, 0.7554], ["La", 0.175, 0.1543, 0.9345], ["O", 0.685, 0.874, 0.6057], ["La", 0.9746, 0.8066, 0.6896], ["La", 0.8326, 0.4527, 0.745], ["O", 0.1456, 0.0327, 0.6754], ["Ca", 0.3274, 0.5263, 0.9348], ["O", 0.5832, 0.5308, 0.8514], ["La", 0.1847, 0.6511, 0.7651], ["O", 0.7837, 0.199, 0.6011], ["O", 0.164, 0.3309, 0.9596], ["La", 0.8645, 0.7858, 0.758], ["O", 0.1725, 0.1134, 0.8826], ["O", 0.7639, 0.7624, 0.6707], ["Ca", 0.7086, 0.2202, 0.6776], ["O", 0.0366, 0.5154, 0.6021], ["La", 0.7832, 0.8592, 0.939], ["O", 0.4035, 0.8739, 0.77], ["La", 0.5332, 0.751, 0.8732], ["O", 0.6162, 0.3309, 0.7668], ["O", 0.9776, 0.9674, 0.6062], ["O", 0.4288, 0.3361, 0.7166], ["La", 0.8905, 0.1244, 0.6302], ["O", 0.8179, 0.4835, 0.9116], ["Ca", 0.5389, 0.3749, 0.6253], ["O", 0.1915, 0.1975, 0.7573], ["O", 0.9262, 0.0875, 0.9175], ["O", 0.3119, 0.5286, 0.8651], ["O", 0.3942, 0.377, 0.9133], ["O", 0.9185, 0.994, 0.785], ["La", 0.8072, 0.63, 0.8707], ["O", 0.1377, 0.5652, 0.8147], ["La", 0.4331, 0.9214, 0.8182], ["La", 0.5803, 0.5262, 0.6901], ["O", 0.2863, 0.7844, 0.9724], ["O", 0.8992, 0.8144, 0.8384], ["O", 0.1078, 0.5129, 0.9156], ["O", 0.9441, 0.965, 0.7205], ["O", 0.2195, 0.5562, 0.6639], ["La", 0.1608, 0.6959, 0.6331], ["O", 0.6974, 0.0183, 0.6611], ["O", 0.936, 0.3406, 0.7709], ["O", 0.9145, 0.3114, 0.6545], ["O", 0.0025, 0.9805, 0.9621], ["O", 0.4888, 0.2147, 0.8568], ["La", 0.4332, 0.4053, 0.7594], ["O", 0.6478, 0.9165, 0.967], ["O", 0.804, 0.6234, 0.7205], ["O", 0.649, 0.1279, 0.9147], ["Ca", 0.338, 0.7242, 0.6937], ["La", 0.6544, 0.1436, 0.8698], ["La", 0.8739, 0.3074, 0.9328], ["O", 0.8387, 0.2977, 0.7151], ["Ca", 0.2174, 0.1498, 0.7133], ["O", 0.715, 0.9687, 0.8528], ["La", 0.4598, 0.9319, 0.9361], ["Ca", 0.5212, 0.8984, 0.6306], ["La", 0.1556, 0.1114, 0.8032], ["La", 0.3694, 0.339, 0.8694], ["Ca", 0.0348, 0.4355, 0.6904]]}, "structure_after_r2scan": {"lattice_angstrom": [[9.567, 5.524, 0.0], [-9.567, 5.524, 0.0], [0.0, 0.0, 49.516]], "sites_fractional": [["Ga", 0.0116, 0.5017, 0.5657], ["Ga", 0.1672, 0.835, 0.5657], ["Ga", 0.001, 0.9957, 0.5704], ["Ga", 0.1593, 0.3228, 0.5686], ["Ga", 0.3362, 0.6719, 0.5689], ["Ga", 0.3395, 0.17, 0.5689], ["Ga", 0.5019, 0.5096, 0.5682], ["Ga", 0.6742, 0.8409, 0.5694], ["Ga", 0.4969, 0.9993, 0.5584], ["Ga", 0.6688, 0.3383, 0.5596], ["Ga", 0.8277, 0.6483, 0.5668], ["Ga", 0.8309, 0.1713, 0.5671], ["N", 0.174, 0.6725, 0.5529], ["N", 0.3338, 0.0046, 0.5523], ["N", 0.1686, 0.1605, 0.5551], ["N", 0.3282, 0.4987, 0.5555], ["N", 0.5056, 0.8356, 0.554], ["N", 0.5022, 0.3406, 0.5538], ["N", 0.6709, 0.6721, 0.5545], ["N", 0.839, 0.0065, 0.5551], ["N", 0.6641, 0.1678, 0.5521], ["N", 0.8414, 0.4955, 0.5514], ["N", 0.9932, 0.8258, 0.555], ["N", 1.0, 0.3301, 0.5532], ["Ga", 0.1683, 0.6676, 0.5142], ["Ga", 0.3311, 0.0009, 0.5132], ["Ga", 0.1659, 0.1654, 0.5155], ["Ga", 0.3315, 0.4992, 0.5156], ["Ga", 0.5007, 0.8304, 0.5139], ["Ga", 0.4977, 0.3344, 0.514], ["Ga", 0.6673, 0.6677, 0.5151], ["Ga", 0.835, 0.0006, 0.5155], ["Ga", 0.6685, 0.1673, 0.5123], ["Ga", 0.8365, 0.5018, 0.5127], ["Ga", 0.9983, 0.8329, 0.5152], ["Ga", 0.0007, 0.3329, 0.5144], ["N", 0.0, 0.5, 0.5013], ["N", 0.1667, 0.8333, 0.5013], ["N", 0.0, 0.0, 0.5013], ["N", 0.1667, 0.3333, 0.5013], ["N", 0.3333, 0.6667, 0.5013], ["N", 0.3333, 0.1667, 0.5013], ["N", 0.5, 0.5, 0.5013], ["N", 0.6667, 0.8333, 0.5013], ["N", 0.5, 0.0, 0.5013], ["N", 0.6667, 0.3333, 0.5013], ["N", 0.8333, 0.6667, 0.5013], ["N", 0.8333, 0.1667, 0.5013], ["Ga", 0.0, 0.5, 0.4617], ["Ga", 0.1667, 0.8333, 0.4617], ["Ga", 0.0, 0.0, 0.4617], ["Ga", 0.1667, 0.3333, 0.4617], ["Ga", 0.3333, 0.6667, 0.4617], ["Ga", 0.3333, 0.1667, 0.4617], ["Ga", 0.5, 0.5, 0.4617], ["Ga", 0.6667, 0.8333, 0.4617], ["Ga", 0.5, 0.0, 0.4617], ["Ga", 0.6667, 0.3333, 0.4617], ["Ga", 0.8333, 0.6667, 0.4617], ["Ga", 0.8333, 0.1667, 0.4617], ["N", 0.1667, 0.6667, 0.4488], ["N", 0.3333, 1.0, 0.4488], ["N", 0.1667, 0.1667, 0.4488], ["N", 0.3333, 0.5, 0.4488], ["N", 0.5, 0.8333, 0.4488], ["N", 0.5, 0.3333, 0.4488], ["N", 0.6667, 0.6667, 0.4488], ["N", 0.8333, 1.0, 0.4488], ["N", 0.6667, 0.1667, 0.4488], ["N", 0.8333, 0.5, 0.4488], ["N", 0.0, 0.8333, 0.4488], ["N", 1.0, 0.3333, 0.4488], ["Ga", 0.1667, 0.6667, 0.4093], ["Ga", 0.3333, 1.0, 0.4093], ["Ga", 0.1667, 0.1667, 0.4093], ["Ga", 0.3333, 0.5, 0.4093], ["Ga", 0.5, 0.8333, 0.4093], ["Ga", 0.5, 0.3333, 0.4093], ["Ga", 0.6667, 0.6667, 0.4093], ["Ga", 0.8333, 1.0, 0.4093], ["Ga", 0.6667, 0.1667, 0.4093], ["Ga", 0.8333, 0.5, 0.4093], ["Ga", 0.0, 0.8333, 0.4093], ["Ga", 1.0, 0.3333, 0.4093], ["N", 0.0, 0.5, 0.3964], ["N", 0.1667, 0.8333, 0.3964], ["N", 0.0, 0.0, 0.3964], ["N", 0.1667, 0.3333, 0.3964], ["N", 0.3333, 0.6667, 0.3964], ["N", 0.3333, 0.1667, 0.3964], ["N", 0.5, 0.5, 0.3964], ["N", 0.6667, 0.8333, 0.3964], ["N", 0.5, 0.0, 0.3964], ["N", 0.6667, 0.3333, 0.3964], ["N", 0.8333, 0.6667, 0.3964], ["N", 0.8333, 0.1667, 0.3964], ["Ga", 0.0, 0.5, 0.3568], ["Ga", 0.1667, 0.8333, 0.3568], ["Ga", 0.0, 0.0, 0.3568], ["Ga", 0.1667, 0.3333, 0.3568], ["Ga", 0.3333, 0.6667, 0.3568], ["Ga", 0.3333, 0.1667, 0.3568], ["Ga", 0.5, 0.5, 0.3568], ["Ga", 0.6667, 0.8333, 0.3568], ["Ga", 0.5, 0.0, 0.3568], ["Ga", 0.6667, 0.3333, 0.3568], ["Ga", 0.8333, 0.6667, 0.3568], ["Ga", 0.8333, 0.1667, 0.3568], ["N", 0.1667, 0.6667, 0.3439], ["N", 0.3333, 1.0, 0.3439], ["N", 0.1667, 0.1667, 0.3439], ["N", 0.3333, 0.5, 0.3439], ["N", 0.5, 0.8333, 0.3439], ["N", 0.5, 0.3333, 0.3439], ["N", 0.6667, 0.6667, 0.3439], ["N", 0.8333, 1.0, 0.3439], ["N", 0.6667, 0.1667, 0.3439], ["N", 0.8333, 0.5, 0.3439], ["N", 0.0, 0.8333, 0.3439], ["N", 1.0, 0.3333, 0.3439], ["H", 0.3333, 1.0, 0.3233], ["H", 0.1667, 0.1667, 0.3233], ["H", 0.3333, 0.5, 0.3233], ["H", 0.5, 0.8333, 0.3233], ["H", 0.6667, 0.6667, 0.3233], ["H", 0.6667, 0.1667, 0.3233], ["H", 0.8333, 0.5, 0.3233], ["H", 0.0, 0.8333, 0.3233], ["H", 1.0, 0.3333, 0.3233], ["Ga", 0.9923, 0.4993, 0.9997], ["Ga", 0.1847, 0.8336, 0.0018], ["Ga", 0.0021, 0.9959, 0.999], ["Ga", 0.1628, 0.3312, 0.9968], ["Ga", 0.3265, 0.6768, 0.0024], ["Ga", 0.3406, 0.1707, 0.9977], ["Ga", 0.4996, 0.5112, 0.9977], ["Ga", 0.6618, 0.8454, 0.0027], ["Ga", 0.4997, 0.9817, 0.9993], ["Ga", 0.6698, 0.3308, 0.9997], ["Ga", 0.8316, 0.6675, 0.9966], ["Ga", 0.8267, 0.1583, 0.0054], ["N", 0.1566, 0.6586, 0.0153], ["N", 0.3429, 0.0077, 0.0129], ["N", 0.1692, 0.1672, 0.0113], ["N", 0.3272, 0.5035, 0.011], ["N", 0.494, 0.8255, 0.017], ["N", 0.5037, 0.3416, 0.0112], ["N", 0.6691, 0.6766, 0.0116], ["N", 0.8392, 0.9994, 0.0145], ["N", 0.6604, 0.1591, 0.0134], ["N", 0.8285, 0.5019, 0.013], ["N", 0.0078, 0.8303, 0.011], ["N", 0.9952, 0.33, 0.0118], ["Ga", 0.1652, 0.6656, 0.0536], ["Ga", 0.3351, 0.0022, 0.0522], ["Ga", 0.1675, 0.1669, 0.0511], ["Ga", 0.3327, 0.5004, 0.0513], ["Ga", 0.4992, 0.8329, 0.0547], ["Ga", 0.5004, 0.3346, 0.0511], ["Ga", 0.6672, 0.6673, 0.0514], ["Ga", 0.8349, 0.9993, 0.0536], ["Ga", 0.6642, 0.1658, 0.0529], ["Ga", 0.8328, 0.5011, 0.0519], ["Ga", 0.0005, 0.8319, 0.0513], ["Ga", 0.0013, 0.3345, 0.0521], ["N", 0.0, 0.5, 0.0654], ["N", 0.1667, 0.8333, 0.0654], ["N", 0.0, 0.0, 0.0654], ["N", 0.1667, 0.3333, 0.0654], ["N", 0.3333, 0.6667, 0.0654], ["N", 0.3333, 0.1667, 0.0654], ["N", 0.5, 0.5, 0.0654], ["N", 0.6667, 0.8333, 0.0654], ["N", 0.5, 0.0, 0.0654], ["N", 0.6667, 0.3333, 0.0654], ["N", 0.8333, 0.6667, 0.0654], ["N", 0.8333, 0.1667, 0.0654], ["Ga", 0.0, 0.5, 0.1049], ["Ga", 0.1667, 0.8333, 0.1049], ["Ga", 0.0, 0.0, 0.1049], ["Ga", 0.1667, 0.3333, 0.1049], ["Ga", 0.3333, 0.6667, 0.1049], ["Ga", 0.3333, 0.1667, 0.1049], ["Ga", 0.5, 0.5, 0.1049], ["Ga", 0.6667, 0.8333, 0.1049], ["Ga", 0.5, 0.0, 0.1049], ["Ga", 0.6667, 0.3333, 0.1049], ["Ga", 0.8333, 0.6667, 0.1049], ["Ga", 0.8333, 0.1667, 0.1049], ["N", 0.1667, 0.6667, 0.1178], ["N", 0.3333, 1.0, 0.1178], ["N", 0.1667, 0.1667, 0.1178], ["N", 0.3333, 0.5, 0.1178], ["N", 0.5, 0.8333, 0.1178], ["N", 0.5, 0.3333, 0.1178], ["N", 0.6667, 0.6667, 0.1178], ["N", 0.8333, 1.0, 0.1178], ["N", 0.6667, 0.1667, 0.1178], ["N", 0.8333, 0.5, 0.1178], ["N", 0.0, 0.8333, 0.1178], ["N", 1.0, 0.3333, 0.1178], ["Ga", 0.1667, 0.6667, 0.1574], ["Ga", 0.3333, 1.0, 0.1574], ["Ga", 0.1667, 0.1667, 0.1574], ["Ga", 0.3333, 0.5, 0.1574], ["Ga", 0.5, 0.8333, 0.1574], ["Ga", 0.5, 0.3333, 0.1574], ["Ga", 0.6667, 0.6667, 0.1574], ["Ga", 0.8333, 1.0, 0.1574], ["Ga", 0.6667, 0.1667, 0.1574], ["Ga", 0.8333, 0.5, 0.1574], ["Ga", 0.0, 0.8333, 0.1574], ["Ga", 1.0, 0.3333, 0.1574], ["N", 0.0, 0.5, 0.1703], ["N", 0.1667, 0.8333, 0.1703], ["N", 0.0, 0.0, 0.1703], ["N", 0.1667, 0.3333, 0.1703], ["N", 0.3333, 0.6667, 0.1703], ["N", 0.3333, 0.1667, 0.1703], ["N", 0.5, 0.5, 0.1703], ["N", 0.6667, 0.8333, 0.1703], ["N", 0.5, 0.0, 0.1703], ["N", 0.6667, 0.3333, 0.1703], ["N", 0.8333, 0.6667, 0.1703], ["N", 0.8333, 0.1667, 0.1703], ["Ga", 0.0, 0.5, 0.2098], ["Ga", 0.1667, 0.8333, 0.2098], ["Ga", 0.0, 0.0, 0.2098], ["Ga", 0.1667, 0.3333, 0.2098], ["Ga", 0.3333, 0.6667, 0.2098], ["Ga", 0.3333, 0.1667, 0.2098], ["Ga", 0.5, 0.5, 0.2098], ["Ga", 0.6667, 0.8333, 0.2098], ["Ga", 0.5, 0.0, 0.2098], ["Ga", 0.6667, 0.3333, 0.2098], ["Ga", 0.8333, 0.6667, 0.2098], ["Ga", 0.8333, 0.1667, 0.2098], ["N", 0.1667, 0.6667, 0.2227], ["N", 0.3333, 1.0, 0.2227], ["N", 0.1667, 0.1667, 0.2227], ["N", 0.3333, 0.5, 0.2227], ["N", 0.5, 0.8333, 0.2227], ["N", 0.5, 0.3333, 0.2227], ["N", 0.6667, 0.6667, 0.2227], ["N", 0.8333, 1.0, 0.2227], ["N", 0.6667, 0.1667, 0.2227], ["N", 0.8333, 0.5, 0.2227], ["N", 0.0, 0.8333, 0.2227], ["N", 1.0, 0.3333, 0.2227], ["H", 0.3333, 1.0, 0.2433], ["H", 0.1667, 0.1667, 0.2433], ["H", 0.3333, 0.5, 0.2433], ["H", 0.5, 0.8333, 0.2433], ["H", 0.6667, 0.6667, 0.2433], ["H", 0.6667, 0.1667, 0.2433], ["H", 0.8333, 0.5, 0.2433], ["H", 0.0, 0.8333, 0.2433], ["H", 1.0, 0.3333, 0.2433], ["La", 0.8809, 0.3048, 0.8184], ["La", 0.1983, 0.9373, 0.8736], ["O", 0.2991, 0.5705, 0.7668], ["O", 0.5075, 0.7199, 0.7087], ["O", 0.3555, 0.17, 0.9606], ["O", 0.9517, 0.6613, 0.7726], ["O", 0.8654, 0.2652, 0.877], ["O", 0.7793, 0.5585, 0.6008], ["La", 0.9103, 0.1484, 0.7483], ["O", 0.3494, 0.9022, 0.6528], ["O", 0.4561, 0.7544, 0.8236], ["Ca", 0.7003, 0.8422, 0.8158], ["O", 0.7977, 0.4516, 0.8365], ["La", 0.3016, 0.4811, 0.6288], ["O", 0.8149, 0.6691, 0.9595], ["O", 0.6066, 0.1511, 0.8129], ["La", 0.8941, 0.0575, 0.8757], ["O", 0.6181, 0.6842, 0.7754], ["O", 0.3403, 0.3302, 0.8061], ["La", 0.5646, 0.3509, 0.819], ["O", 0.6766, 0.0052, 0.7388], ["La", 0.5716, 0.3913, 0.9387], ["La", 0.2892, 0.5239, 0.8163], ["La", 0.049, 0.5004, 0.8704], ["O", 0.4236, 0.4225, 0.6566], ["O", 0.3596, 0.7049, 0.6054], ["O", 0.6936, 0.312, 0.9638], ["Ca", 0.8412, 0.3975, 0.6245], ["O", 0.467, 0.7593, 0.9206], ["O", 0.0015, 0.7601, 0.6482], ["Ca", 0.9857, 0.6934, 0.8204], ["O", 0.9991, 0.5169, 0.9636], ["O", 0.6869, 0.3661, 0.6566], ["O", 0.4972, 0.5335, 0.9612], ["O", 0.4058, 0.9151, 0.8745], ["O", 0.3824, 0.1828, 0.6046], ["O", 0.0229, 0.7004, 0.8711], ["O", 0.7432, 0.8066, 0.8941], ["La", 0.9908, 0.6601, 0.9322], ["La", 0.7977, 0.7464, 0.6265], ["Ca", 0.5931, 0.1221, 0.7667], ["O", 0.5049, 0.5287, 0.6044], ["O", 0.1937, 0.8978, 0.9203], ["La", 0.2143, 0.0184, 0.6356], ["O", 0.1351, 0.6807, 0.7156], ["Ca", 0.7166, 0.9057, 0.6977], ["O", 0.1294, 0.288, 0.605], ["O", 0.1852, 0.9209, 0.8209], ["O", 0.0593, 0.2467, 0.8309], ["O", 0.1964, 0.8676, 0.6012], ["Ca", 0.5089, 0.7808, 0.7534], ["La", 0.1586, 0.1374, 0.9357], ["O", 0.6909, 0.8698, 0.606], ["La", 0.9684, 0.7934, 0.6925], ["La", 0.8047, 0.4499, 0.7464], ["O", 0.1329, 0.0227, 0.6782], ["Ca", 0.3097, 0.5167, 0.9354], ["O", 0.5433, 0.5098, 0.8524], ["La", 0.1755, 0.6869, 0.7628], ["O", 0.7883, 0.1891, 0.6024], ["O", 0.1545, 0.3231, 0.96], ["La", 0.8348, 0.7847, 0.7598], ["O", 0.1299, 0.1032, 0.8848], ["O", 0.7556, 0.7533, 0.6713], ["Ca", 0.7372, 0.2274, 0.6797], ["O", 0.0377, 0.5131, 0.6016], ["La", 0.7449, 0.8564, 0.9398], ["O", 0.3908, 0.895, 0.7714], ["La", 0.5006, 0.7555, 0.8744], ["O", 0.5854, 0.3349, 0.7678], ["O", 0.9916, 0.9745, 0.6079], ["O", 0.3885, 0.3498, 0.7179], ["La", 0.911, 0.1288, 0.6313], ["O", 0.7787, 0.4901, 0.9099], ["Ca", 0.5421, 0.3737, 0.6269], ["O", 0.1596, 0.2013, 0.7588], ["O", 0.8759, 0.0872, 0.921], ["O", 0.2805, 0.5325, 0.865], ["O", 0.36, 0.36, 0.9135], ["O", 0.8856, 0.9983, 0.7856], ["La", 0.7695, 0.6277, 0.8705], ["O", 0.0934, 0.5506, 0.8143], ["La", 0.4037, 0.9324, 0.8196], ["La", 0.5544, 0.5393, 0.6928], ["O", 0.3238, 0.8193, 0.9757], ["O", 0.848, 0.7846, 0.8336], ["O", 0.0703, 0.4975, 0.9141], ["O", 0.9255, 0.9548, 0.7225], ["O", 0.2452, 0.5923, 0.6642], ["La", 0.1617, 0.6941, 0.6311], ["O", 0.7077, 0.0236, 0.661], ["O", 0.8476, 0.288, 0.7736], ["O", 0.9456, 0.3229, 0.6562], ["O", 0.9741, 0.9772, 0.9626], ["O", 0.4268, 0.1897, 0.8544], ["La", 0.4016, 0.4133, 0.7608], ["O", 0.6407, 0.9494, 0.9726], ["O", 0.7713, 0.6171, 0.7224], ["O", 0.6016, 0.1477, 0.9157], ["Ca", 0.3464, 0.7749, 0.6906], ["La", 0.6151, 0.1502, 0.871], ["La", 0.8571, 0.294, 0.9307], ["O", 0.8737, 0.3287, 0.7168], ["Ca", 0.1924, 0.1461, 0.7155], ["O", 0.6823, 0.9784, 0.853], ["La", 0.4176, 0.9338, 0.9319], ["Ca", 0.5366, 0.916, 0.6289], ["La", 0.1191, 0.1104, 0.8044], ["La", 0.322, 0.3304, 0.8691], ["Ca", 0.062, 0.4671, 0.6916]]}, "definitions": "The barrier for holes is the channel's valence edge less the insulator's, and that for electrons is the insulator's conduction edge less the channel's. By our own rule, the glass's valence edge passes over one filled level for every 20 anions, which in oxides usually puts it 0.2 to 0.7 eV under the highest, and with nitrogen can put it further. Its conduction edge passes over up to as many empty levels that are spread over fewer than ten atoms.", "run_times": ["r²SCAN and HSE06 on the channel's crystal (4 atoms): 11 s on 16 vCPUs (Intel Xeon).", "melt, quench and vibrations of the glass with PET-MAD, 6 runs (94 atoms): 1,163 to 2,725 s each on 4 vCPUs (AMD EPYC, Intel Xeon).", "r²SCAN relaxation of the glass in the DFT code, 6 runs (94 atoms): 136 to 873 s each on 16 vCPUs (AMD EPYC, Intel Xeon).", "levels of the glass in the DFT code, once with HSE06 and twice with dielectric-dependent PBE0, 6 runs (94 atoms): 455 to 808 s each on 16 vCPUs (AMD EPYC, Intel Xeon).", "melt and quench of the insulator on the channel with PET-MAD, 10 runs (278 atoms): 1,250 to 2,015 s each on 16 vCPUs (AMD EPYC).", "r²SCAN relaxation of the stack in the DFT code, 10 runs (368 atoms): 431 to 1,624 s each on 16 vCPUs (AMD EPYC, Intel Xeon)."]}